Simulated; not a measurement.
{"formula": "Fe(SeO4)F", "space_group": "C2/c", "property": "phonon spectrum", "method": {"name": "harmonic phonons by finite displacements in r²SCAN+U", "program": "The DFT code for the forces and phonopy 4.13 for the dynamical matrices, with our own scripts for the force constants, their interpolation and the sums", "known_error": "In our tests of r²SCAN on magnetic insulators, mostly with a U, the highest optical frequency at Γ, without any longitudinal shift, was typically 1% from the measured one and at worst 35% (17 crystals), and the entropy, which lacks the spins' part, up to 22% too low (4). Those tests had phonopy's usual interpolation, and not this one, which hasn't been tested against measurement. It's least sure for the softest sound waves, which it can make too stiff or too soft, and so for the displacements, above all in layers, chains or molecules."}, "notes": ["The force constants are from frozen waves at 6 distinct wavevectors, on a superlattice that is at least 10 Å across. One further wave was calculated apart, and the interpolation doesn't use it.", "The LO–TO splitting is from Born charges and ε∞ found by perturbation theory with PBEsol+U, on the crystal as relaxed in PBEsol+U, with a U of 3.5 eV on Fe, so the longitudinal modes and the highest frequency are less sure than the rest.", "The optical frequencies at Γ are without the shift of the longitudinal modes.", "The sums over the modes are given whether or not the crystal survives to each temperature, and leave out anharmonicity, thermal expansion and the spins' part.", "An instability between the calculated wavevectors could be missed, as could a weak one to a uniform strain.", "The Debye temperature is that of a Debye spectrum with the same mean frequency, and can lie far from the usual one, which rests on the sound waves.", "Wavevectors q are in the reciprocal axes of the conventional cell.", "The remaining notes are on the crystal's structure and ground state.", "In our tests on oxides, the gap in r²SCAN with a U missed measured ones by 0.5 eV on average, and was about as often too wide as too narrow.", "r²SCAN+U can choose the wrong magnetic order, or give one to a crystal that really has none."], "values": {"has_imaginary_modes": false, "highest_frequency_cm-1": 959, "optical_frequencies_at_gamma_cm-1": [78, 108, 119, 122, 155, 157, 164, 180, 182, 184, 212, 213, 235, 239, 251, 286, 286, 304, 315, 327, 368, 376, 380, 381, 401, 438, 451, 460, 472, 481, 486, 833, 834, 837, 840, 853, 897, 905, 927], "highest_longitudinal_frequency_at_gamma_cm-1": 958, "frequencies_at_zone_boundary_cm-1": {"q = (1/2, 1/2, 0)": [48, 72, 76, 96, 108, 111, 128, 153, 167, 170, 174, 186, 189, 208, 230, 232, 234, 238, 283, 302, 313, 318, 347, 364, 370, 383, 398, 413, 417, 454, 465, 481, 491, 493, 836, 837, 844, 852, 878, 904, 911, 959], "q = (1/2, 1/2, 1/2)": [53, 76, 95, 108, 115, 129, 136, 153, 158, 168, 172, 185, 191, 203, 233, 248, 259, 260, 289, 297, 304, 315, 321, 333, 353, 376, 386, 397, 452, 454, 476, 478, 491, 512, 833, 837, 841, 850, 893, 893, 916, 950], "q = (1, 0, 0)": [68, 88, 95, 98, 102, 124, 132, 152, 156, 177, 187, 188, 195, 201, 220, 234, 239, 248, 281, 283, 298, 321, 340, 348, 386, 389, 398, 410, 448, 448, 462, 467, 487, 489, 837, 840, 852, 860, 884, 897, 926, 942], "q = (0, 0, 1/2)": [72, 72, 89, 89, 112, 112, 123, 123, 151, 151, 179, 179, 207, 207, 227, 227, 275, 275, 290, 290, 318, 318, 340, 340, 360, 360, 393, 393, 443, 443, 479, 479, 513, 513, 833, 833, 841, 841, 901, 901, 930, 930], "q = (1, 0, 1/2)": [73, 73, 114, 114, 133, 133, 150, 150, 158, 158, 182, 182, 202, 202, 231, 231, 258, 258, 288, 288, 310, 310, 320, 320, 376, 376, 404, 404, 439, 439, 483, 483, 489, 489, 842, 842, 853, 853, 887, 887, 936, 936]}, "dispersion_cm-1": {"(ζ, 0, 0)": {"ζ = 0": [0, 0, 0, 78, 108, 119, 122, 155, 157, 164, 180, 182, 184, 212, 235, 235, 251, 259, 286, 286, 304, 315, 365, 368, 380, 381, 401, 413, 444, 451, 460, 472, 481, 486, 833, 836, 837, 840, 897, 905, 927, 958], "ζ = 1/2*": [42, 65, 89, 101, 110, 128, 131, 158, 161, 170, 175, 181, 192, 203, 212, 233, 245, 258, 288, 295, 306, 316, 347, 367, 378, 383, 397, 397, 445, 449, 460, 468, 493, 496, 840, 841, 844, 853, 875, 898, 922, 954], "ζ = 1": [68, 88, 95, 98, 102, 124, 132, 152, 156, 177, 187, 188, 195, 201, 220, 234, 239, 248, 281, 283, 298, 321, 340, 348, 386, 389, 398, 410, 448, 448, 462, 467, 487, 489, 837, 840, 852, 860, 884, 897, 926, 942]}, "(0, ζ, 0)": {"ζ = 0": [0, 0, 0, 78, 108, 120, 122, 155, 157, 164, 182, 183, 184, 213, 235, 237, 239, 251, 286, 293, 304, 327, 335, 368, 376, 380, 381, 438, 443, 451, 460, 472, 481, 486, 833, 834, 837, 853, 896, 905, 927, 937], "ζ = 1/2*": [57, 61, 66, 79, 113, 131, 138, 154, 155, 170, 177, 187, 188, 213, 223, 231, 237, 259, 283, 288, 309, 319, 327, 362, 379, 382, 390, 411, 430, 462, 467, 480, 483, 486, 834, 839, 842, 860, 893, 901, 922, 935], "ζ = 1": [68, 88, 95, 98, 102, 124, 132, 152, 156, 177, 187, 188, 195, 201, 220, 234, 239, 248, 281, 283, 298, 321, 340, 348, 386, 389, 398, 410, 448, 448, 462, 467, 487, 489, 837, 840, 852, 860, 884, 897, 926, 942]}, "(0, 0, ζ)": {"ζ = 0": [0, 0, 0, 78, 108, 119, 122, 155, 158, 164, 180, 182, 190, 212, 224, 235, 251, 264, 286, 286, 304, 315, 344, 368, 380, 380, 381, 401, 450, 451, 460, 481, 486, 531, 833, 837, 838, 840, 897, 905, 927, 927], "ζ = 1/4*": [39, 48, 71, 87, 106, 119, 121, 136, 154, 161, 178, 181, 204, 207, 221, 243, 250, 269, 280, 301, 307, 317, 349, 357, 366, 370, 384, 398, 444, 449, 469, 482, 495, 527, 833, 835, 840, 841, 898, 903, 928, 929], "ζ = 1/2": [72, 72, 89, 89, 112, 112, 123, 123, 151, 151, 179, 179, 207, 207, 227, 227, 275, 275, 290, 290, 318, 318, 340, 340, 360, 360, 393, 393, 443, 443, 479, 479, 513, 513, 833, 833, 841, 841, 901, 901, 930, 930]}}, "density_of_states": {"bin_width_cm-1": 50, "percent_of_modes": [1, 7, 10, 12, 9, 8, 8, 9, 5, 10, 1, 0, 0, 0, 0, 0, 7, 6, 5, 1]}, "mean_frequency_cm-1": 385, "mean_frequency_by_element_cm-1": {"Fe": 253, "Se": 341, "O": 453, "F": 291}, "debye_temperature_of_the_mean_frequency_K": 739, "widest_gap_cm-1": 288, "branch_groups": [{"branches": 34, "range_cm-1": [0, 545], "kinetic_energy_percent": {"O": 51, "Fe": 18, "F": 18, "Se": 14}}, {"branches": 4, "range_cm-1": [833, 861], "kinetic_energy_percent": {"O": 82, "Se": 18}}, {"branches": 4, "range_cm-1": [874, 959], "kinetic_energy_percent": {"O": 89}}], "zero_point_energy_meV_per_atom": 71.6, "vibrational_free_energy_meV_per_atom": {"50 K": 71, "100 K": 70, "200 K": 60, "298 K": 43, "600 K": -44, "1000 K": -214}, "vibrational_entropy_J_per_K_mol_atoms": {"50 K": 1.4, "100 K": 5.2, "200 K": 13.3, "298 K": 20.0, "600 K": 34.5, "1000 K": 46.5}, "isochoric_heat_capacity_J_per_K_mol_atoms": {"50 K": 3.1, "100 K": 8.2, "200 K": 15.0, "298 K": 18.5, "600 K": 22.7, "1000 K": 24.0}, "isochoric_specific_heat_at_298_K_J_per_g_K": 0.594, "mean_on_site_force_constant_N_per_m": {"Fe": 262, "Se": 916, "O": 272, "F": 119}, "rms_displacement_along_one_axis_at_298_K_Å": {"Fe": 0.081, "Se": 0.077, "O": 0.112, "F": 0.114}, "rms_displacement_along_one_axis_at_0_K_Å": {"Fe": 0.041, "Se": 0.036, "O": 0.063, "F": 0.065}, "rms_displacement_by_axis_at_298_K_Å": {"Fe": {"a": 0.075, "b": 0.095, "c": 0.071}, "Se": {"a": 0.071, "b": 0.081, "c": 0.081}, "O": {"a": 0.116, "b": 0.103, "c": 0.12}, "F": {"a": 0.126, "b": 0.12, "c": 0.075}}}, "structure": {"cell": {"a": 7.587, "b": 7.308, "c": 7.513, "beta": 120.13}, "sites": [["Fe", "4a", 0, 0, 0], ["Se", "4e", 0, 0.3881, 0.25], ["O", "8f", 0.0185, 0.2639, 0.4416], ["O", "8f", 0.1975, 0.4757, 0.8385], ["F", "4e", 0, 0.9303, 0.25]], "relaxed_in": "r²SCAN+U (U = 2.5 eV on Fe)", "starting_structure": "a calculated one, made by putting other elements into a structure from the Materials Project or the Crystallography Open Database and relaxing it with the learned potential PET-OMat"}, "ground_state": {"method": "r²SCAN+U", "program": "dft", "energy_above_hull_meV_per_atom": 0, "magnetic_order": "antiferromagnetic"}, "notes_on_the_results": {"notes": ["For the interpolation, each force constant, apart from the dipoles' part, which is summed by Ewald's method, is shared among its pair's periodic images, with weights that fall as the seventh power of their distance, and the shares are then adjusted to meet Born and Huang's conditions of rotational invariance and zero stress. That leaves the modes at the superlattice's own wavevectors as they were calculated.", "Calculated apart, the lowest mode is 33 cm⁻¹ at q = (0, 1/4, 0), where the interpolation gives 33.", "The zone's boundary is listed only where a wave doubles the cell. The softest mode there has 34% of its kinetic energy on Fe, 33% on O and 23% on Se.", "The forces are those of its calculated antiferromagnetic order at 0 K.", "The dispersion's lines are in the reciprocal axes of the conventional cell, and run from Γ up to the wave that doubles the primitive cell. A point with * is interpolated, which is least sure for the lowest branches, and can make a real mode imaginary, or an imaginary one real. At ζ = 0 the longitudinal modes have their shift for that direction."]}, "run_times": {"this_property": ["r²SCAN+U single point, 120 runs (spin-polarised): from 15 s (28 atoms, 48 k-points) to 3.5 min (112 atoms, 15 k-points) on 16 vCPUs (AMD EPYC), summing to 85 min.", "PBEsol+U single point (28 atoms, 36 k-points, spin-polarised): 17 s on 4 vCPUs (AMD EPYC).", "PBEsol+U single point (28 atoms, 5×5×5 k-mesh, spin-polarised): 17 s on 16 vCPUs (AMD EPYC).", "PBEsol+U relaxation (28 atoms, 36 k-points, spin-polarised, 6 steps): 18 s on 16 vCPUs (AMD EPYC).", "PBEsol+U single point with band energies, 3 runs (28 atoms, 5×5×5 k-mesh, spin-polarised): from 18 s (bands at 11 k-points) to 34 s (bands at 75 k-points) on 16 vCPUs (AMD EPYC), summing to 72 s.", "PBEsol+U DFPT permittivity and Born charges with their ground state (28 atoms, 48 k-points, further k-points of its own for the field's response, spin-polarised): 90 s on 16 vCPUs (AMD EPYC).", "phonopy, phonon spectrum and thermal properties from given force constants (14 atoms): 21 s on 4 vCPUs (Intel Xeon).", "phonopy, phonon spectrum and thermal properties from given force constants (14 atoms): 36 s on 1 vCPU (Intel Xeon).", "phonopy, phonon density of states from given force constants (14 atoms): 15 s on 1 vCPU (Intel Xeon).", "phonopy, phonon dispersion from given force constants (14 atoms): 1 s on 1 vCPU (Intel Xeon).", "Together these used 24 vCPU-hours."]}}